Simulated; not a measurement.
{"formula": "Nb2AuN", "space_group": "Cmcm", "property": "orbital make-up of the electronic states", "method": {"name": "r²SCAN, with Löwdin's projections of the states", "program": "our DFT code", "known_error": "In our tests on 61 crystals, our DFT code and VASP agreed within 0.05 eV on a centre and 1 point on a share nine times in ten, but another choice of orbitals often changes a share by 10 to 60% of itself, and typically moves a centre by 0.1 eV, or by 0.3 for an early metal's d and 0.7 for a metal's p."}, "notes": ["Our DFT code projects the states on free atoms' orbitals, made orthogonal by Löwdin's method, and our own script averages over energy, so counts and shares are approximate.", "A shell's centre is the mean energy of the middle 80% of its filled states, over all its element's atoms, and its marks are the means around their 10% and 90% points. Its count includes its share of the bonds, so a formally empty shell has one too.", "What a shell has below the lowest energy that is counted, as in the 2s bands of N, O and F, is left out, so its count can be short.", "Energies are from the Fermi level, and states are counted down to −12 eV. A shell may have gaps between its marks, so its centre is a mean and needn't be a level. Weight in a distant band can pull a mark far out, and the centre too.", "Densities of states are of both spins, and are converged to about 5%, except beside narrow peaks and in dips. Those at the Fermi level are averaged over about 0.1 eV, so beside a steep edge they take in its tail.", "The rest of the states lies in shells that aren't named, such as most elements' outer s, or in no orbital, as between the atoms. Most metals' empty p shells aren't projected on, so their neighbours' counts and shares take in part of that weight.", "These states are calculated without spin–orbit coupling, which would split Au 5d."], "values": {"filled_shells": {"Nb 4d": {"electrons_per_atom": 3.9, "centre_eV": -3.1, "lower_mark_eV": -7.0, "upper_mark_eV": -0.4}, "Au 5d": {"electrons_per_atom": 9.5, "centre_eV": -5.16, "lower_mark_eV": -6.6, "upper_mark_eV": -3.3}, "N 2p": {"electrons_per_atom": 4.0, "centre_eV": -6.38, "lower_mark_eV": -7.6, "upper_mark_eV": -4.3}}, "states_at_the_fermi_level_per_eV_per_atom": 0.49, "mean_states_per_eV_per_atom_in_ranges_from_the_fermi_level": {"−1.5 to 0 eV": 0.58, "−0.3 to 0 eV": 0.58, "0 to 0.3 eV": 0.52, "0 to 1.5 eV": 0.55}, "shares_at_the_fermi_level_percent": {"Nb 4d": 81, "Au 5d": 7, "N 2p": 6, "the rest": 6}, "states_at_the_fermi_level_per_eV_per_atom_of_its_element": {"Nb 4d": 0.8, "Au 5d": 0.13, "N 2p": 0.12}}, "structure": {"cell": {"a": 3.031, "b": 17.071, "c": 4.425}, "sites": [["Nb", "4c", 0, 0.1128, 0.25], ["Nb", "4c", 0, 0.2924, 0.25], ["Au", "4c", 0, 0.4547, 0.25], ["N", "4c", 0, 0.7008, 0.25]], "relaxed_in": "r²SCAN", "starting_structure": "a calculated one from the Alexandria database"}, "ground_state": {"method": "r²SCAN", "program": "our DFT code", "energy_above_hull_meV_per_atom": 59, "magnetic_order": "none"}, "notes_on_the_results": {"notes": ["Within 1.5 eV of the Fermi level the density of states, per eV and atom and averaged over about 0.1 eV, is highest (0.78) at −1.40 eV. It stays above half of that from −2.28 to −0.93 eV, which reaches beyond those 1.5 eV. Within 1.5 eV of the Fermi level it is lowest (0.39) at −0.85 eV."]}, "run_times": {"this_property": ["Our DFT code, r²SCAN single point with density of states (8 atoms, 1,152 k-points, 7,260-point k-mesh for the density of states): 74 s on 16 vCPUs (Intel Xeon)."]}}